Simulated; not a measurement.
{"property": "capture of carriers at a defect's level", "host": "4H-SiC", "formula": "SiC", "space_group": "P6_3mc", "defect": "S on a site of C next to an interstitial C", "symbol": "S_C–C_i", "level": "(+2/+1)", "lies_on": "the quasi-cubic site of C", "series": ["Capture at the levels of S_C–C_i in 4H-SiC", "Capture at the (+2/+1) level of S_C in 4H-SiC, alone and with a neighbouring defect", "Capture at the (+2/+1) level of C_i in 4H-SiC, alone and with a neighbouring defect"], "method": "Every value is calculated by DFT, and not measured, in our plane-wave PAW DFT code. Each is under its method's name: the screened hybrid HSE06; DD-r²SCAN, which is r²SCAN with a share of 1/ε∞ = 0.151 of unscreened exact exchange; the middle-range hybrid HISS; or plain r²SCAN, whose gap is too narrow. The cell has 160 sites, on r²SCAN's lattice, with a shifted 2×2×2 k-mesh and smooth cutoffs centred on 390 eV (HSE06, DD-r²SCAN, HISS and r²SCAN). Each charge's start came from a search of many sites, shapes and spins in r²SCAN and HSE06, on an earlier build, or from further HSE06 relaxations that bettered it. HSE06 relaxed those starts. To find two states that a downhill path joins, one charge's structure is then given the other charge and relaxed. Each method relaxed both states at those spins, and followed each along the line through the minima, with closed shells kept unpolarised. Lower electronic states were searched for at both minima's structures, and not at the other points. The points take a looser SCF tolerance than the default, which moved a test's energy by under 0.2 meV. Where the carrier leaves its orbital on the defect, the difference of the two curves is extended as a straight line. Levels have Kumagai and Oba's correction (Phys. Rev. B 89, 195205), and count from that method's own band edges. The ions beyond the cell are added, as a second vibration that a point charge displaces, to the relaxation energies, Huang–Rhys factors, light, barriers and cross-sections. Cross-sections follow Alkauskas, Yan and Van de Walle (Phys. Rev. B 90, 075202), on each method's anharmonic curves. All take HSE06's electron–phonon coupling with the bands within 26 meV of the edge, uncorrected for the cell's charge, and a point charge's Sommerfeld factor at HSE06's harmonic mean mass. That analysis is by our own code. There is no spin–orbit coupling, dispersion term, vibrational entropy or narrowing of the gap by vibrations.", "lab_check": {"result": "This kind missed most of the marks that were set before it was compared with measurements. Only its levels passed. The figures are HSE06's, mostly for Si, Ge and GaN, and no gate oxide or silicon nitride was checked.", "levels": "Passed in HSE06 and DD-r²SCAN, and missed in the other two. 55 of 57 were found, and missed by 0.13 eV on average (10% of the gap), and by up to 0.67. DD-r²SCAN's missed by 0.13, HISS's by 0.18 and r²SCAN's by 0.28. Differences within a host missed by 0.14 eV, which is 90% of their mean size, though those over 0.2 eV had the right sign in 93% of pairs. The only three in oxides (Ga₂O₃ and ZnO) were all about 0.4 eV too shallow (34 to 71% of their depth). HSE06's gaps of GaN and AlN are 8% too narrow, and the other hybrids' 5 to 16% too wide. Oxides' gaps may be further off.", "relaxation_energies": "Missed. 20 were too large by 0.17 eV on average (53% of the measured mean), as an offset and not a factor, and the other hybrids' were larger still. In GaN about 0.07 eV of that comes from how the measured ones are defined. Changes within a host were good to 28%, and those over 0.1 eV had the right sign in 96% of pairs. Ten phonon energies were 37% too low, largely as they leave out the ions beyond the cell.", "light": "Missed. All 16 energies were too low, by 0.45 eV on average (17%; DD-r²SCAN's missed by 12% and HISS's by 11%) and by up to 1.3 in ZnO, though changes over 0.2 eV within a host all had the right sign. Ten widths in GaN were within 11% on average, but their order was unreliable.", "cross_sections": "Missed badly. 30 of 44 got a value. The 16 that release under three times their relaxation energy were off by a median factor of 10, and by up to 10⁵. The other 14 were off by a median factor of about 6,000, and by up to 10¹⁰ or more, nearly all too low, as were all 7 at attractive centres.", "barriers": "Missed. The cross-sections' own had a value for only 11, which missed by 0.02 eV on average, or as much as their size. Of the 16 classical barriers on the curves, 8 were under 0.1 eV, and the rest were 0.12 to 2.3 eV. So a high barrier or a small cross-section here doesn't show that the real capture is slow."}, "known_error": "A random sample, of 69 levels of 25 defects, was repeated in HSE06 in a cell about twice as large, at one k-point. In gaps over 2 eV the levels moved by 0.3% of the gap on average, the relaxation energies by 1.5% of their mean and the barriers by 5% of theirs. In narrower gaps those were 1.3%, 7% and 27%, the last mostly in a few cases. Cross-sections typically moved under twofold, but at worst by over 10⁵ (in Ge). By the later, fuller set of those repeats, about one in nine distances between the minima, and one in seven Huang–Rhys factors, moved by 10% or more. Searching 26 crossings in all coordinates changed their barriers by about 20% of their mean, and lowered 5 by over 0.1 eV. In a small cell, VASP's HSE06 repeated 172 sums of the two relaxation energies to 0.3% of their mean in the wider gaps, and to 0.5% in the narrower. In one more it ended in another electronic state, and was 55% higher. A barrier that rests on an extended curve is rough. Searching 61 defects again, with three times the random moves, found a lower state at 7 of their 183 stable charges (4%).", "definitions": "Q is the mass-weighted distance along the straight line from the higher charge's minimum (x = 0) to the lower's (x = 1). A charge's relaxation energy is its energy at the other's structure above its own minimum. Its phonon energy is from the cell's curvature along Q about that minimum, and its Huang–Rhys factor counts the phonons in its relaxation. A barrier on the curves is the least classical energy at which the two states meet, with the carrier at its band's edge. Tunnelling or a crossing off the line can make a real activation energy far lower, and a repulsive centre's field adds to it. Marcus's is (released − λ)²/4λ, for the mean relaxation energy λ, where the two are within twofold. A capture is inverted if it releases more than the final charge's relaxation energy. Light's energies are vertical ones, between the level and that band's edge. They're given where they lie in the gap and both charges keep the carrier on the defect, and don't show that it glows. A width is at half height, for a Gaussian. It takes one vibration along the line for all those in the cell, and so is narrower than they would give wherever soft and stiff ones both take part. A cross-section is for direct capture by many phonons alone, into one final structure, and is the coefficient over √(3kT/m), with the density-of-states mass. It leaves out capture through excited or hydrogen-like states, other vibrations, Auger capture and light, so a real one can be far larger. The carrier is taken to be in its band, though many oxides trap holes by themselves. A host's atom between the sites, with an empty site beside it, has sometimes just swung aside by about 1 Å, with its bonds whole. A small v is a vacancy.", "band_gap_eV": {"HSE06": 3.14, "DD-r²SCAN": 3.5, "HISS": 3.68, "r²SCAN": 2.61}, "level_above_valence_band_eV": {"HSE06": 1.47, "DD-r²SCAN": 1.51, "HISS": 1.66, "r²SCAN": 1.06}, "distance_between_the_minima_u½Å": {"HSE06": 0.69, "DD-r²SCAN": 0.69, "HISS": 0.7, "r²SCAN": 0.66}, "longest_move_of_an_atom_Å": {"HSE06": 0.06, "DD-r²SCAN": 0.06, "HISS": 0.06, "r²SCAN": 0.06}, "part_of_each_relaxation_energy_from_ions_beyond_the_cell_eV": 0.09, "states": [{"charge": 2, "net_spin_μB": 0, "structure_in_HSE06": "One S lies on a 4-fold site of C, with 4 Si at 2.17 to 2.44 Å. One C lies 0.76 Å from a 4-fold site of C, with 1 C at 1.36 Å and 3 Si at 1.84 to 1.86 Å. Those two atoms are 4.28 Å apart. Of the host's other atoms, these have drawn apart: Si–C from 1.89 to 2.61 Å and Si–C from 1.89 to 2.55 Å.", "relaxation_energy_eV": {"HSE06": 0.45, "DD-r²SCAN": 0.45, "HISS": 0.5, "r²SCAN": 0.41}, "phonon_energy_meV": {"HSE06": 79, "DD-r²SCAN": 81, "HISS": 84, "r²SCAN": 78}, "Huang_Rhys_factor": {"HSE06": 5.3, "DD-r²SCAN": 5.2, "HISS": 5.6, "r²SCAN": 4.8}}, {"charge": 1, "net_spin_μB": 1, "structure_in_HSE06": "One S lies on a 4-fold site of C, with 4 Si at 2.17 to 2.47 Å. One C lies 0.79 Å from a 4-fold site of C, with 1 C at 1.42 Å and 3 Si at 1.79 to 1.85 Å. Those two atoms are 4.30 Å apart. Of the host's other atoms, these have drawn apart: Si–C from 1.89 to 2.62 Å and Si–C from 1.89 to 2.53 Å.", "relaxation_energy_eV": {"HSE06": 0.46, "DD-r²SCAN": 0.47, "HISS": 0.52, "r²SCAN": 0.42}, "phonon_energy_meV": {"HSE06": 81, "DD-r²SCAN": 83, "HISS": 86, "r²SCAN": 80}, "Huang_Rhys_factor": {"HSE06": 5.3, "DD-r²SCAN": 5.3, "HISS": 5.7, "r²SCAN": 4.8}}], "electron_capture": {"reaction": "S_C–C_i(+2) + e⁻ → S_C–C_i(+1)", "centre": "attractive", "energy_released_eV": {"HSE06": 1.67, "DD-r²SCAN": 1.99, "HISS": 2.02, "r²SCAN": 1.54}, "barrier_rests_on_an_extended_curve_in": "HSE06, DD-r²SCAN, HISS and r²SCAN", "Marcus's_barrier_eV": {"HSE06": 0.82, "DD-r²SCAN": 1.26, "HISS": 1.12, "r²SCAN": 0.78}, "emitted_light_eV": {"HSE06": 1.21, "DD-r²SCAN": 1.52, "HISS": 1.5, "r²SCAN": 1.12}, "its_width_at_0_K_eV": {"HSE06": 0.47, "DD-r²SCAN": 0.48, "HISS": 0.51, "r²SCAN": 0.45}, "absorbed_light_that_frees_the_carrier_eV": {"HSE06": 2.12, "DD-r²SCAN": 2.44, "HISS": 2.52, "r²SCAN": 1.95}, "doubts_on_the_cross_section": "In HSE06 the capture releases over three times its relaxation energy, where one vibration gives far too little, and other routes usually take over. An attractive centre often captures much faster through its hydrogen-like states.", "direct_multiphonon_cross_section_at_300_K_cm²": {"HSE06": 5.2e-20, "DD-r²SCAN": 8.1e-22, "HISS": 3e-21, "r²SCAN": 9.6e-20}, "its_range_among_the_hybrids_in_decades": 1.8, "in_HSE06": {"coupling_eV_per_u½Å": 0.0075, "coupling_taken_at": "S_C–C_i(+1)", "Sommerfeld_factor_at_300_K": 19.0, "coefficient_at_300_K_cm³_per_s": 1e-12, "cross_section_cm²": {"150 K": 7.5e-20, "450 K": 6.8e-20}, "its_activation_energy_near_300_K_eV": 0.0}}, "hole_capture": {"reaction": "S_C–C_i(+1) + h⁺ → S_C–C_i(+2)", "centre": "repulsive", "energy_released_eV": {"HSE06": 1.47, "DD-r²SCAN": 1.51, "HISS": 1.66, "r²SCAN": 1.06}, "Marcus's_barrier_eV": {"HSE06": 0.57, "DD-r²SCAN": 0.6, "HISS": 0.65, "r²SCAN": 0.26}, "emitted_light_eV": {"HSE06": 1.02, "DD-r²SCAN": 1.06, "HISS": 1.16, "r²SCAN": 0.66}, "its_width_at_0_K_eV": {"HSE06": 0.46, "DD-r²SCAN": 0.46, "HISS": 0.49, "r²SCAN": 0.44}, "absorbed_light_that_frees_the_carrier_eV": {"HSE06": 1.93, "DD-r²SCAN": 1.98, "HISS": 2.18, "r²SCAN": 1.48}, "doubts_on_the_cross_section": "In HSE06 the capture releases over three times its relaxation energy, where one vibration gives far too little, and other routes usually take over.", "direct_multiphonon_cross_section_at_300_K_cm²": {"HSE06": 6.8e-21, "DD-r²SCAN": 4.4e-21, "HISS": 2.6e-21, "r²SCAN": 3e-19}, "its_range_among_the_hybrids_in_decades": 0.4, "in_HSE06": {"coupling_eV_per_u½Å": 0.049, "coupling_taken_at": "S_C–C_i(+2)", "Sommerfeld_factor_at_300_K": 0.0028, "coefficient_at_300_K_cm³_per_s": 6.2e-14, "cross_section_cm²": {"150 K": 9.1e-22, "450 K": 2.5e-20}, "its_activation_energy_near_300_K_eV": 0.08}}, "agreement_between_methods": {"the_level_lies": {"in the gap's lower half": "HSE06, DD-r²SCAN, HISS and r²SCAN"}, "the_lower_barrier_on_the_curves_is": {"the hole's": "HSE06, DD-r²SCAN, HISS and r²SCAN"}, "the_electron's_capture_is": {"inverted": "HSE06, DD-r²SCAN, HISS and r²SCAN"}, "the_hole's_capture_is": {"inverted": "HSE06, DD-r²SCAN, HISS and r²SCAN"}, "range_of_λ_among_the_hybrids_as_percent_of_its_mean": 12}, "atoms_in_HSE06": {"orbital_that_takes_the_carrier": "By Löwdin's projections at x = 0.5 and one k-point, which can make like atoms differ, it has 57% on C2 (mostly p) and 10% on C1 (mostly p), and 6% on the half of the atoms that is furthest from the defect.", "bonds_and_near_distances_that_change_most_Å_from_+2_to_+1": ["Si1–Si2 2.705 → 2.640", "C2–C1 1.356 → 1.421", "Si3–C1 1.864 → 1.800", "Si3–Si2 2.685 → 2.622", "C2–Si8 1.823 → 1.768", "Si1–C1 1.839 → 1.789"], "columns": "atom | place at x = 0, in Å from the defect's middle | move to x = 1, in Å | moments at x = 0 and 1, in μB | Bader charges likewise", "nearest_atoms": ["S1 | 0.01 0.19 2.13 | 0.00 0.00 0.00 | 0.00 0.00 | -1.56 -1.56", "C1 | -0.01 -0.19 -2.13 | 0.01 -0.06 -0.01 | 0.00 0.10 | -1.86 -2.13", "C2 | 0.04 0.71 -3.14 | 0.02 0.01 -0.03 | 0.00 0.46 | -1.30 -1.59", "Si1 | -1.70 -0.93 -2.09 | 0.03 0.02 0.01 | 0.00 0.04 | 2.87 2.88", "Si2 | 0.01 0.17 -0.30 | 0.00 -0.03 -0.03 | 0.00 0.01 | 2.86 2.85", "Si3 | 1.71 -0.89 -2.09 | -0.04 0.01 0.01 | 0.00 0.04 | 2.87 2.89", "Si6 | 0.01 -1.82 2.96 | 0.00 0.00 0.00 | 0.00 0.00 | 2.85 2.84", "Si7 | 0.04 2.29 -2.23 | -0.01 -0.04 -0.03 | 0.00 0.05 | 2.89 2.90", "Si8 | 0.01 0.26 -4.91 | 0.01 0.02 0.02 | 0.00 0.05 | 2.90 2.91"]}, "curves_in_HSE06": {"columns": "x | Q in u½Å | the cell's energy in eV above its own minimum, of S_C–C_i(+2) | of S_C–C_i(+1). Brackets mark a point that the curve leaves out, as one charge's electrons are changing their state there or before it, and a dash one that wasn't obtained.", "points": ["-2.68 | -1.85 | 2.598 | –", "-1.97 | -1.36 | 1.400 | (2.740)", "-1.29 | -0.89 | 0.600 | 1.850", "-0.62 | -0.43 | 0.140 | 0.957", "0.00 | 0.00 | 0.000 | 0.370", "0.25 | 0.17 | 0.022 | 0.209", "0.50 | 0.35 | 0.090 | 0.094", "0.75 | 0.52 | 0.202 | 0.024", "1.00 | 0.69 | 0.358 | 0.000", "1.61 | 1.11 | 0.927 | 0.143", "2.25 | 1.55 | 1.798 | 0.605", "2.89 | 2.00 | 2.957 | 1.405", "3.55 | 2.46 | 4.453 | 2.606"]}, "host_crystal": {"primitive_cell_Å": ["3.0779 0.0000 0.0000", "-1.5390 2.6655 0.0000", "0.0000 0.0000 10.0772"], "supercell_matrix": [[0, 4, 0], [2, -1, -1], [-5, -2, 0]], "nearest_image_Å": 12.3, "means_over_directions_in_r²SCAN": {"optical_permittivity": 6.64, "static_permittivity": 10.0, "mean_longitudinal_optical_phonon_meV": 121}, "masses_of_one_band_and_valley_in_HSE06": {"electron": {"density_of_states": 0.35, "harmonic_mean": 0.34}, "hole": {"density_of_states": 1.6, "harmonic_mean": 0.68}}}, "notes_on_the_results": {"notes_with_values_in_HSE06_unless_they_name_another_method": ["At the charge +2 the two parts aren't bonded to each other, but lie on opposite sides of one Si.", "At the charge +1 the two parts aren't bonded to each other, but lie on opposite sides of one Si."]}, "run_times": ["HSE06 relaxation and search for lower electronic states in our DFT code, 3 runs (161 atoms): 23 to 44 s each on one H100.", "HSE06 in our DFT code: both charges' relaxations, the points of both curves, and the searches for lower electronic states (161 atoms): 165 s on one H100.", "HSE06 relaxation of the perfect supercell, and band edges in the primitive cell, in our DFT code (160 atoms): 12 s on one H200.", "HSE06 electron–phonon couplings with the band edges in our DFT code (161 atoms): 91 s on one H100.", "DD-r²SCAN in our DFT code: both charges' relaxations, the points of both curves, and the searches for lower electronic states (161 atoms): 187 s on one H100.", "DD-r²SCAN relaxation of the perfect supercell, and band edges in the primitive cell, in our DFT code (160 atoms): 15 s on one H100.", "HISS in our DFT code: both charges' relaxations, the points of both curves, and the searches for lower electronic states (161 atoms): 203 s on one H100.", "HISS relaxation of the perfect supercell, and band edges in the primitive cell, in our DFT code (160 atoms): 33 s on one H200.", "r²SCAN in our DFT code: both charges' relaxations, the points of both curves, and the searches for lower electronic states (161 atoms): 1,095 s on 32 vCPUs (AMD EPYC 9755).", "r²SCAN relaxation of the perfect supercell, and band edges in the primitive cell, in our DFT code (160 atoms): 17 s on 32 vCPUs (AMD EPYC)."]}